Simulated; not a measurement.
{"formula": "Hf2TaFe", "space_group": "P4/mmm", "property": "Bader charges", "method": {"name": "r²SCAN, with Bader's analysis of the density", "program": "our DFT code", "known_error": "In our tests on over 100 crystals, our DFT code's and VASP's mean charges of an element differed by 0.01 e in the median, and by about 0.3 e at most, in perchlorates, where our DFT code's match a calculation with all the electrons."}, "notes": ["A Bader charge is not an oxidation state: in a salt it's usually smaller, and in an alloy it also counts how the atoms share the space.", "Our own script averages the atoms' charges, and gives any maximum of the density on a bond between two like atoms of a non-metal or metalloid to those atoms.", "Electrons between the atoms, as in an electride, count as an atom's unless the density has a maximum there.", "The values leave out spin–orbit coupling.", "The remaining notes are on the crystal's structure and ground state.", "r²SCAN puts the magnetic metals Cr, Fe and Co too low in energy beside many of their compounds, so one that has been made can seem unstable, most of all where that element is among its competing phases.", "r²SCAN can give a metal moments that are too large, or that the real one lacks, and can choose the wrong order."], "structure": {"cell": {"a": 3.159, "c": 7.148}, "sites": [["Hf", "2g", 0, 0, 0.2835], ["Ta", "1c", 0.5, 0.5, 0], ["Fe", "1d", 0.5, 0.5, 0.5]], "relaxed_in": "r²SCAN", "starting_structure": "a calculated one from the Alexandria database"}, "values": {"mean_charges_e": {"Hf": 1.05, "Ta": -0.78, "Fe": -1.33}, "mean_basin_volumes_Å3": {"Hf": 15.2, "Ta": 23.4, "Fe": 17.5}}, "ground_state": {"method": "r²SCAN", "program": "our DFT code", "energy_above_hull_meV_per_atom": 119, "magnetic_order": "ferromagnetic"}, "run_times": {"this_property": ["Our DFT code, r²SCAN single point with Bader charges (4 atoms, 4,096 k-points, spin-polarised): 59 s on 16 vCPUs (Intel Xeon)."]}}